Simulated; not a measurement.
{"material": "amorphous SiO₂/largely crystalline HfO₂ with an oxide layer of 50% Mg and 50% Y", "family": "dipole layers between amorphous silica and largely crystalline hafnia", "design": {"dopant": "Mg", "codopant": "Y", "share": 50}, "added_cations_1e14_per_cm2": {"Mg": 3.63, "Y": 3.63}, "method": "Learned potentials made this structure. NEP89 quenched the two films, and PET-MAD relaxed them, and then, with every mass set to 25 u, melted the middle of the stack at 5000 K, held it at 3200 K for 4.5 ps, cooled it to 1400 K in 9 ps and then to 100 K, and relaxed it. r²SCAN at 500 eV (PAW, Γ point, dipole correction) then relaxed it for up to 12 steps, towards 0.12 eV/Å. Atoms tagged 0 stayed where the potentials put them, and those tagged 2 moved as one body. The undoped stacks' and crystalline oxides' values were calculated beforehand in the DFT code, with the same PAW files. A threshold shift is the vacuum step of a blank, which is the same stack with a layer of HfO₂, less this stack's.", "check_against_measurements": "This method missed its check: for six elements, differences between mean shifts were 0.32 V off, where 0.25 was allowed and predicting no change gives 0.44. That supports a large change's direction, and not its size. The other quantities are unchecked. Measured with Y alone, in other stacks: −0.14 V for 0.1 nm of its oxide, and −0.22 V for 0.7 nm (Zheng et al., IEEE Transactions on Electron Devices, 2022).", "limits": "There is no silicon channel, gate metal or fixed charge, and the layer was put at the interface by hand. The potentials have no explicit long-range electrostatics. PET-MAD's energies favour large dipoles more than r²SCAN's do, so it probably exaggerates differences between layers. The slab's free faces can set its gap. The melt's height is fixed by an assumed volume for each oxide, which the added thickness mostly repeats.", "note": "This is one small glass. Its step scatters from glass to glass by 0.6 to 1.2 V, depending on the layer, so only the mean of many is a prediction. A state's shares are as the DFT code divides it among the atoms, and another division would give other shares.", "zero_of_the_shifts": "The blank only adds HfO₂ to HfO₂, which should shift nothing, yet its vacuum step lies 0.26 ± 0.05 V from that of the stack with no layer, for an unknown cause. So the zero of these shifts is unsure by about that much, and those from the blank were mostly more negative than the measured ones.", "threshold_shift_of_all_cells_V": {"mean": -0.422, "standard_error": 0.072, "cells": 128, "mean_from_the_stack_with_no_layer": -0.158}, "r2SCAN": {"vacuum_step_hafnia_less_silica_eV": -1.747, "slab_gap_eV": 3.795, "highest_filled_state_shares": {"Si": 0.04, "O": 0.94, "Hf": 0.01, "Mg": 0.01, "Y": 0.0}, "lowest_empty_state_shares": {"Si": 0.0, "O": 0.39, "Hf": 0.6, "Mg": 0.0, "Y": 0.0}, "threshold_shift_V": -0.048, "largest_force_left_eV_per_angstrom": 0.113, "dopants": {"Mg": {"effective_coordination_number": 3.84, "oxygen_bond_angstrom": 2.003, "share_of_its_oxygens_on_Si": 0.33, "share_of_its_oxygens_on_Hf": 0.6}, "Y": {"effective_coordination_number": 4.66, "oxygen_bond_angstrom": 2.231, "share_of_its_oxygens_on_Si": 0.44, "share_of_its_oxygens_on_Hf": 0.56}}, "Si_O_Si_bridges": 40, "oxygens_on_one_Si": 16, "O_O_bonds": 0}, "structure_from_the_learned_potentials": {"cell_angstrom": [10.5, 10.5, 29.0], "elements": "Si O O Si O O Si O O O O O O O O O O O Si Si O Si O O O O Si Si O O Si O O Si Si O Si O Si Si O O O O Si Si O O O O O O O Si Si O O O Si Si Si O O Si O O O Si O O O Si O O O O Hf O O O O Hf O O O O Hf O O O O O O Hf O Hf O O Hf O O O O Hf Hf Hf Hf Hf O Hf Hf Hf Hf O Hf Hf Hf O Hf O O O O Hf O Hf O O O O O O O O O O Hf O O Hf O Hf O O Mg O Y Y O Mg Mg O O O O Y Y O O Mg O O", "tags": "001001101000110110010000100110111011001001111000011011011100100101110101111211211112112222121222212212221121211121221122111221112212122211222112111111111111111111", "positions_angstrom": [[9.808, 4.388, 6.246], [6.827, 3.411, 8.039], [0.458, 7.599, 11.642], [0.954, 9.727, 6.693], [6.502, 7.398, 5.697], [4.749, 6.687, 10.25], [3.028, 4.505, 9.474], [2.878, 5.903, 8.602], [8.651, 7.56, 10.004], [0.759, 0.532, 5.707], [5.803, 4.938, 6.249], [9.678, 7.114, 7.701], [3.12, 7.678, 15.571], [4.818, 10.133, 11.029], [9.866, 4.404, 7.86], [3.399, 8.589, 9.278], [9.759, 1.18, 12.122], [4.779, 7.23, 7.534], [6.358, 0.833, 6.681], [8.711, 0.192, 11.402], [8.28, 4.0, 5.851], [10.03, 7.358, 6.138], [0.396, 3.266, 5.753], [7.738, 0.859, 7.58], [6.408, 4.36, 10.503], [0.888, 8.255, 6.012], [6.811, 3.658, 6.443], [9.307, 7.644, 11.494], [1.779, 8.968, 13.678], [4.859, 0.7, 7.397], [10.476, 3.898, 9.221], [4.254, 9.896, 14.583], [9.327, 4.608, 16.009], [3.263, 0.778, 7.831], [5.858, 3.381, 9.4], [4.915, 5.856, 13.01], [3.914, 7.117, 8.877], [10.159, 9.804, 7.715], [5.845, 9.507, 18.679], [6.037, 6.415, 6.892], [4.265, 3.652, 8.858], [8.905, 6.26, 12.217], [5.804, 1.86, 10.006], [1.555, 3.764, 9.285], [4.09, 6.106, 11.662], [0.844, 1.93, 6.558], [7.196, 6.24, 8.051], [6.655, 10.052, 5.7], [10.175, 5.834, 5.571], [2.159, 9.641, 11.26], [0.664, 6.282, 14.368], [2.39, 1.992, 7.121], [8.92, 9.156, 11.984], [5.664, 1.014, 11.39], [7.415, 8.677, 6.094], [7.186, 0.531, 11.774], [9.542, 3.961, 10.431], [3.12, 0.742, 9.429], [9.21, 0.554, 8.227], [8.287, 7.394, 8.469], [9.937, 2.536, 13.029], [6.299, 2.237, 5.836], [8.869, 8.301, 5.45], [3.417, 9.875, 10.273], [10.222, 1.77, 7.758], [0.625, 3.521, 12.718], [5.002, 1.745, 12.651], [2.883, 9.137, 14.871], [7.6, 8.695, 7.736], [9.021, 0.344, 9.805], [2.43, 9.941, 7.361], [1.822, 8.349, 12.172], [5.02, 5.869, 17.644], [7.049, 9.653, 17.61], [6.252, 5.442, 19.888], [6.248, 9.02, 23.539], [6.225, 4.2, 17.888], [2.901, 0.179, 19.884], [2.75, 9.023, 23.541], [9.668, 7.899, 19.448], [8.5, 3.361, 13.084], [0.717, 1.175, 16.055], [9.534, 10.387, 16.39], [4.494, 6.618, 21.536], [6.733, 1.135, 15.186], [3.21, 4.826, 11.056], [4.493, 2.62, 23.113], [9.746, 6.582, 23.498], [0.996, 9.342, 21.728], [2.746, 3.768, 23.55], [2.876, 5.104, 15.993], [6.244, 1.327, 23.484], [9.746, 5.395, 19.851], [2.747, 10.457, 22.007], [0.989, 1.372, 21.528], [6.248, 10.458, 22.011], [4.492, 1.367, 21.527], [10.056, 1.912, 14.588], [9.748, 10.462, 22.014], [9.748, 9.025, 23.545], [0.975, 5.324, 17.829], [4.497, 9.34, 21.722], [7.997, 1.371, 21.531], [4.498, 7.874, 23.117], [10.117, 9.316, 18.021], [8.054, 1.628, 19.385], [0.994, 2.62, 23.118], [9.647, 4.165, 17.949], [6.241, 3.769, 23.54], [0.914, 6.602, 19.428], [1.391, 6.561, 16.029], [8.002, 6.793, 19.511], [7.999, 7.874, 23.118], [6.167, 0.131, 19.872], [6.245, 5.208, 22.016], [2.745, 5.209, 22.023], [4.667, 6.706, 19.38], [6.244, 2.738, 19.503], [0.997, 7.876, 23.122], [9.744, 1.329, 23.488], [2.058, 9.972, 16.039], [9.666, 2.744, 19.526], [2.63, 2.751, 19.162], [9.746, 5.212, 22.024], [8.0, 6.62, 21.535], [2.824, 9.841, 18.078], [10.068, 7.624, 16.717], [4.545, 3.083, 17.611], [7.997, 4.094, 21.73], [8.001, 9.343, 21.725], [2.808, 5.914, 19.829], [2.747, 6.581, 23.494], [9.343, 0.051, 19.581], [2.742, 1.327, 23.478], [0.996, 4.095, 21.736], [6.25, 6.578, 23.488], [2.577, 3.568, 17.198], [1.563, 8.242, 18.387], [4.492, 4.091, 21.725], [7.995, 2.622, 23.117], [9.744, 3.771, 23.55], [4.43, 1.784, 19.36], [2.608, 2.082, 15.817], [0.992, 6.623, 21.54], [0.165, 5.372, 12.801], [7.96, 2.842, 17.606], [4.669, 1.504, 14.717], [7.973, 3.016, 15.221], [6.967, 7.462, 15.406], [8.541, 6.429, 16.042], [7.971, 4.565, 11.538], [7.966, 5.613, 17.905], [2.955, 7.229, 12.083], [6.438, 8.058, 19.491], [4.394, 8.555, 18.53], [7.508, 9.647, 15.56], [5.087, 6.172, 15.214], [0.573, 2.793, 17.242], [6.272, 4.312, 15.807], [0.935, 1.763, 19.544], [1.006, 0.361, 18.073], [4.65, 0.334, 17.904]]}, "structure_after_r2SCAN": {"cell_angstrom": [10.5, 10.5, 29.0], "elements": "Si O O Si O O Si O O O O O O O O O O O Si Si O Si O O O O Si Si O O Si O O Si Si O Si O Si Si O O O O Si Si O O O O O O O Si Si O O O Si Si Si O O Si O O O Si O O O Si O O O O Hf O O O O Hf O O O O Hf O O O O O O Hf O Hf O O Hf O O O O Hf Hf Hf Hf Hf O Hf Hf Hf Hf O Hf Hf Hf O Hf O O O O Hf O Hf O O O O O O O O O O Hf O O Hf O Hf O O Mg O Y Y O Mg Mg O O O O Y Y O O Mg O O", "tags": "001001101000110110010000100110111011001001111000011011011100100101110101111211211112112222121222212212221121211121221122111221112212122211222112111111111111111111", "positions_angstrom": [[9.808, 4.388, 6.246], [6.827, 3.411, 8.039], [0.367, 7.587, 11.436], [0.954, 9.727, 6.693], [6.502, 7.398, 5.697], [4.761, 6.675, 10.218], [3.044, 4.507, 9.46], [2.878, 5.903, 8.602], [8.553, 7.56, 10.017], [0.759, 0.532, 5.707], [5.803, 4.938, 6.249], [9.678, 7.114, 7.701], [2.978, 7.628, 15.378], [4.785, 10.125, 11.017], [9.866, 4.404, 7.86], [3.401, 8.588, 9.265], [9.723, 1.192, 11.974], [4.779, 7.23, 7.534], [6.358, 0.833, 6.681], [8.646, 0.178, 11.363], [8.28, 4.0, 5.851], [10.03, 7.358, 6.138], [0.396, 3.266, 5.753], [7.738, 0.859, 7.58], [6.394, 4.353, 10.473], [0.888, 8.255, 6.012], [6.811, 3.658, 6.443], [9.221, 7.672, 11.497], [1.566, 8.881, 13.526], [4.859, 0.7, 7.397], [10.55, 4.241, 9.261], [4.054, 9.858, 14.326], [9.153, 4.508, 15.721], [3.263, 0.778, 7.831], [5.852, 3.365, 9.381], [4.906, 5.886, 12.906], [3.914, 7.117, 8.877], [10.159, 9.804, 7.715], [5.645, 9.389, 18.356], [6.037, 6.415, 6.892], [4.265, 3.652, 8.858], [8.758, 6.386, 12.326], [5.8, 1.841, 9.967], [1.563, 3.798, 9.252], [4.047, 6.118, 11.599], [0.844, 1.93, 6.558], [7.196, 6.24, 8.051], [6.655, 10.052, 5.7], [10.175, 5.834, 5.571], [2.092, 9.639, 11.181], [0.614, 6.178, 14.04], [2.39, 1.992, 7.121], [8.87, 9.179, 12.011], [5.62, 1.015, 11.358], [7.415, 8.677, 6.094], [7.134, 0.528, 11.77], [9.748, 4.657, 10.511], [3.114, 0.759, 9.425], [9.21, 0.554, 8.227], [8.287, 7.394, 8.469], [9.902, 2.523, 12.897], [6.299, 2.237, 5.836], [8.869, 8.301, 5.45], [3.388, 9.879, 10.25], [10.222, 1.77, 7.758], [0.656, 3.41, 12.605], [4.939, 1.786, 12.577], [2.716, 9.072, 14.662], [7.6, 8.695, 7.736], [8.941, 0.262, 9.774], [2.43, 9.941, 7.361], [1.713, 8.307, 12.017], [4.807, 5.738, 17.377], [6.862, 9.588, 17.311], [6.037, 5.326, 19.585], [6.024, 8.897, 23.222], [6.027, 4.069, 17.606], [2.715, 0.067, 19.588], [2.525, 8.9, 23.224], [9.446, 7.764, 19.125], [8.507, 3.421, 12.854], [0.534, 1.084, 15.84], [9.361, 10.258, 16.109], [4.27, 6.494, 21.22], [6.571, 1.054, 14.974], [3.194, 4.816, 11.039], [4.268, 2.497, 22.796], [9.522, 6.458, 23.181], [0.772, 9.219, 21.411], [2.522, 3.645, 23.234], [2.711, 5.018, 15.749], [6.02, 1.204, 23.167], [9.526, 5.272, 19.537], [2.522, 10.334, 21.691], [0.764, 1.249, 21.211], [6.024, 10.335, 21.694], [4.268, 1.244, 21.211], [9.854, 1.873, 14.429], [9.523, 10.338, 21.697], [9.524, 8.902, 23.229], [0.778, 5.208, 17.529], [4.273, 9.217, 21.405], [7.772, 1.248, 21.215], [4.274, 7.751, 22.801], [9.932, 9.198, 17.74], [7.842, 1.493, 19.065], [0.77, 2.496, 22.801], [9.435, 4.057, 17.657], [6.017, 3.645, 23.224], [0.701, 6.478, 19.114], [1.244, 6.461, 15.726], [7.786, 6.667, 19.2], [7.775, 7.751, 22.802], [5.918, 0.004, 19.564], [6.02, 5.085, 21.7], [2.521, 5.086, 21.707], [4.454, 6.596, 19.084], [6.038, 2.61, 19.202], [0.773, 7.753, 22.806], [9.52, 1.206, 23.172], [1.878, 9.902, 15.813], [9.425, 2.623, 19.25], [2.45, 2.656, 18.902], [9.522, 5.088, 21.708], [7.775, 6.497, 21.219], [2.621, 9.719, 17.805], [9.929, 7.497, 16.42], [4.347, 2.948, 17.289], [7.773, 3.971, 21.414], [7.776, 9.22, 21.409], [2.595, 5.79, 19.516], [2.522, 6.458, 23.177], [9.11, -0.087, 19.289], [2.518, 1.203, 23.162], [0.771, 3.972, 21.419], [6.025, 6.455, 23.172], [2.373, 3.491, 16.943], [1.368, 8.133, 18.133], [4.268, 3.968, 21.409], [7.77, 2.499, 22.801], [9.52, 3.648, 23.233], [4.229, 1.655, 19.053], [2.388, 1.998, 15.58], [0.768, 6.499, 21.223], [0.059, 5.234, 12.502], [7.761, 2.736, 17.302], [4.491, 1.453, 14.62], [7.761, 2.938, 14.928], [6.81, 7.406, 15.204], [8.397, 6.342, 15.73], [7.879, 4.773, 11.518], [7.75, 5.495, 17.596], [2.888, 7.229, 11.959], [6.243, 7.944, 19.158], [4.197, 8.438, 18.23], [7.365, 9.572, 15.253], [4.958, 6.141, 15.062], [0.381, 2.681, 17.037], [6.079, 4.217, 15.541], [0.726, 1.706, 19.246], [0.798, 0.251, 17.831], [4.44, 0.215, 17.569]]}, "run_times": ["melt and quench of 2 cells with the learned potential PET-MAD, 64 runs (162 atoms): 3,751 to 5,517 s each on 4 vCPUs (AMD EPYC).", "r²SCAN relaxation, 128 runs (162 atoms): 134 to 1,151 s each on 16 vCPUs (AMD EPYC, Intel Xeon).", "HSE06 single point, 4 runs (162 atoms): 426 to 586 s each on 16 vCPUs (AMD EPYC)."]}